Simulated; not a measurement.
{"formula": "Co2NiZnC", "space_group": "P4/mmm", "property": "relaxed structure and formation energy", "method": {"name": "r²SCAN", "program": "dft", "known_error": "On magnetic metals in our tests, it missed measured formation enthalpies by 0.08 eV per atom and volumes by 2% on average. Its competing phases and elements may have used any of our builds. Put on one zero, their energies agreed within 0.13 meV per atom in nine of ten, but about one magnetic run in fifty ended in another state."}, "notes": ["A learned potential took the relaxation's first steps, and DFT finished it. No distortion of lower symmetry was looked for, except any that an order of spins or orbitals brings, so the crystal may be unstable against one.", "The hull is built from a list of measured and predicted phases of these elements, in the same method. Most of those were relaxed by a learned potential and then loosely by DFT, which in a few left the potential's cell as it was.", "In our tests the cohesive energies of 22 transition metals missed by 0.4 eV per atom on average, and a compound carries its elements' errors in proportion.", "The states at the Fermi level are averaged over about 0.1 eV.", "Our list of phases has no other structure of this formula, so none was compared.", "r²SCAN puts the magnetic metals Cr, Fe and Co too low in energy beside many of their compounds, so one that has been made can seem unstable, most of all where that element is among its competing phases. In our tests, the formation energies of CoSb, Co₂P, Zr₂Co, HfCo₂, FeGe, FeSi and Cr₃Si lay about 0.1 to 0.2 eV per atom above measured ones, but those of Pt's alloys with Cr or Fe (CrPt₃, FePt, FePt₃ and Fe₃Pt) lay about as far below.", "r²SCAN can give a metal moments that are too large, or that the real one lacks, and can choose the wrong order."], "structure": {"cell": {"a": 3.743, "c": 3.739}, "sites": [["Co", "2e", 0, 0.5, 0.5], ["Ni", "1a", 0, 0, 0], ["Zn", "1c", 0.5, 0.5, 0], ["C", "1b", 0, 0, 0.5]], "relaxed_in": "r²SCAN", "before_relaxation": {"source": "a calculated one from the Alexandria database", "space_group": "P4/mmm", "cell": {"a": 3.727, "c": 3.775}, "sites": [["Co", "2e", 0, 0.5, 0.5], ["Ni", "1a", 0, 0, 0], ["Zn", "1c", 0.5, 0.5, 0], ["C", "1b", 0, 0, 0.5]]}}, "values": {"formation_energy_eV_per_atom": 0.034, "energy_above_hull_meV_per_atom": 136, "cohesive_energy_eV_per_atom": 4.6, "band_gap_eV": 0.0, "states_at_fermi_level_per_eV_per_atom": 0.16, "unenhanced_sommerfeld_coefficient_mJ_per_K2_per_mol_of_atoms": 0.38, "density_g_per_cm3": 8.05, "volume_Å3_per_atom": 10.48, "magnetic_order": "antiferromagnetic", "kind_of_order_is_decided_in_this_method": true, "net_moment_μB_per_formula_unit": 0.0, "dimensions_of_bonding": 3, "is_polar": false, "nearest_neighbours_Å": {"Co–C": 1.87, "Ni–C": 1.87, "Co–Zn": 2.65}, "neighbours": {"Co": "2 C at 1.87 Å (180° apart), 4 Ni at 2.65 Å, 4 Zn at 2.65 Å and 4 Co at 2.65 Å", "Ni": "2 C at 1.87 Å (180° apart), 8 Co at 2.65 Å and 4 Zn at 2.65 Å", "Zn": "8 Co at 2.65 Å and 4 Ni at 2.65 Å [cuboctahedron]", "C": "2 Ni at 1.87 Å and 4 Co at 1.87 Å [CNi₂Co₄ octahedron]"}, "shortest_distances_of_other_pairs_Å": {"Ni–Ni": 3.74, "Zn–Zn": 3.74}, "lowest_mixture_of_other_formulas": [{"formula": "NiZn", "space_group": "P4/mmm", "share_of_atoms": 0.4, "formation_energy_eV_per_atom": -0.254, "structure_is_from": "the Materials Project"}, {"formula": "Co", "share_of_atoms": 0.4}, {"formula": "C", "share_of_atoms": 0.2}], "energy_above_that_mixture_meV_per_atom": 136}, "notes_on_the_results": {"notes": ["The formation energy is relative to ferromagnetic fcc Co (lower in r²SCAN than its usual form), ferromagnetic fcc Ni, hcp Zn and graphite.", "It has no gap, as the valence and conduction bands overlap, by at least 0.54 eV."]}, "run_times": {"relaxation_and_ground_state": ["The learned potential PET-OMat, first guess at the structure, which DFT may not use (5 atoms): 8 s on 4 vCPUs (AMD EPYC).", "r²SCAN single point, 14 runs: from 5 s (5 atoms, 180 k-points, spin-polarised) to 40 s (20 atoms, 160 k-points, spin-polarised, light settings) on 4 vCPUs, summing to 4.2 min.", "r²SCAN single point (10 atoms, 10×10×10 k-mesh, spin-polarised): 16 s on 16 vCPUs (AMD EPYC).", "r²SCAN relaxation (5 atoms, 686 k-points, spin-polarised, 5 steps): 11 s on 4 vCPUs (AMD EPYC).", "r²SCAN relaxation, 3 runs (spin-polarised): from 7 s to 17 s (both of those: 5 atoms, 1,694 k-points, 4 steps) on 16 vCPUs (AMD EPYC), summing to 34 s.", "r²SCAN single point with band energies, 3 runs (5 atoms, 1,694 k-points, spin-polarised): from 12 s (bands at 629 k-points) to 21 s (bands at 1,016 k-points) on 16 vCPUs, summing to 45 s.", "r²SCAN single point with band energies, 2 runs (5 atoms, 1,694 k-points, spin-polarised): 11 s (bands at 24 k-points) and 12 s (bands at 52 k-points) on 4 vCPUs (AMD EPYC).", "Together these used 45 vCPU-minutes."]}}